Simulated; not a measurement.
{"formula": "RbLaTa2O7", "space_group": "P4/mmm", "property": "relaxed structure and formation energy", "method": {"name": "r²SCAN", "program": "dft", "known_error": "On oxides and halides in our tests, it missed measured formation enthalpies by 0.07 eV per atom and volumes by 1% on average. Its competing phases and elements may have used one too. Put on one zero, their energies agreed within 0.13 meV per atom in nine of ten, but about one magnetic run in fifty ended in another state."}, "notes": ["A learned potential took the relaxation's first steps, and DFT finished it. No distortion of lower symmetry was looked for, except any that an order of spins or orbitals brings, so the crystal may be unstable against one.", "The values with spin–orbit coupling rest on a further run, with no atom moved. All the others leave it out.", "The hull is built from a list of measured and predicted phases of these elements, in the same method. Most of those were relaxed by a learned potential and then loosely by DFT, which in a few left the potential's cell as it was.", "In our tests the cohesive energies of 22 transition metals missed by 0.4 eV per atom on average, and a compound carries its elements' errors in proportion.", "A label such as O1 counts that element's sites, in the structure's order.", "The formation energy is relative to bcc Rb, double hcp La, bcc Ta and O₂ molecules.", "Our list of phases has no other structure of this formula, so none was compared.", "The gap in r²SCAN is typically 20 to 30% too narrow, by our tests."], "values": {"formation_energy_eV_per_atom": -3.205, "energy_above_hull_meV_per_atom": 14, "cohesive_energy_eV_per_atom": 6.88, "band_gap_eV": 2.84, "gap_is_direct": false, "least_direct_gap_eV": 2.99, "density_g_per_cm3": 6.87, "volume_Å3_per_atom": 15.35, "magnetic_order": "none", "formation_energy_with_spin_orbit_eV_per_atom": -3.202, "band_gap_with_spin_orbit_eV": 2.84, "least_direct_gap_with_spin_orbit_eV": 2.95, "dimensions_of_bonding": 3, "is_polar": false, "nearest_neighbours_Å": {"Ta–O": 1.78, "La–O": 2.69, "Rb–O": 3.15}, "neighbours": {"Rb": "8 O at 3.15 Å [distorted RbO₈ cube]", "La": "12 O (8 at 2.69 and 4 at 2.74 Å) [LaO₁₂ cuboctahedron]", "Ta": "6 O (1 at 1.78, 4 at 1.99 and 1 at 2.29 Å) [TaO₆ octahedron, uneven bonds, angles 77 to 103°]", "O1": "2 Ta at 2.29 Å (180° apart) and 4 La at 2.74 Å", "O2": "1 Ta at 1.78 Å and 4 Rb at 3.15 Å", "O3": "2 Ta at 1.99 Å (155° apart) and 2 La at 2.69 Å"}, "shortest_distances_of_other_pairs_Å": {"La–Ta": 3.57, "Rb–Rb": 3.88, "La–La": 3.88, "Ta–Ta": 3.88}, "lowest_mixture_of_other_formulas": [{"formula": "LaTaO4", "space_group": "P2_1/c", "share_of_atoms": 0.491, "formation_energy_eV_per_atom": -3.521, "structure_is_from": "the Materials Project"}, {"formula": "Rb8Ta6O19", "space_group": "I4/m", "share_of_atoms": 0.3, "formation_energy_eV_per_atom": -2.759, "structure_is_from": "the Materials Project"}, {"formula": "Rb2LaTa5O15", "space_group": "P4/mbm", "share_of_atoms": 0.209, "formation_energy_eV_per_atom": -3.17, "structure_is_by_analogy": true}], "energy_above_that_mixture_meV_per_atom": 14}, "structure": {"cell": {"a": 3.876, "c": 11.238}, "sites": [["Rb", "1a", 0, 0, 0], ["La", "1b", 0, 0, 0.5], ["Ta", "2h", 0.5, 0.5, 0.2961], ["O", "1d", 0.5, 0.5, 0.5], ["O", "2h", 0.5, 0.5, 0.1375], ["O", "4i", 0, 0.5, 0.3345]], "relaxed_in": "r²SCAN", "before_relaxation": {"source": "a calculated one from the Materials Project", "space_group": "P4/mmm", "cell": {"a": 3.91, "c": 11.314}, "sites": [["Rb", "1a", 0, 0, 0], ["La", "1b", 0, 0, 0.5], ["Ta", "2h", 0.5, 0.5, 0.2963], ["O", "1d", 0.5, 0.5, 0.5], ["O", "2h", 0.5, 0.5, 0.137], ["O", "4i", 0, 0.5, 0.3344]]}}, "measured": ["The measured optical gap is about 3.88 eV, at an unstated temperature, from a Tauc plot, on a powder, taken here to be of the form with space group P4/mmm (Pavel et al., Materials, 2024)."], "notes_on_the_results": {"notes": ["Through its 12 O, La shares faces with 4 La and 8 Ta, and corners with 4 La. Through its 6 O, Ta shares faces with 4 La, and corners with 5 Ta (Ta–O–Ta 155 to 180°). That count leaves out Rb.", "The relaxed crystal is itself among the listed phases, one from the Materials Project, and the Materials Project or the COD lists a sample in its space group.", "No moments survive from a start with parallel spins.", "The band gap is indirect, from M to Γ. The least direct gap lies at Γ."]}, "run_times": {"relaxation_and_ground_state": ["r²SCAN single point, 3 runs (11 atoms): from 6 s (50 k-points, spin-polarised) to 19 s (256 k-points) on 4 vCPUs (AMD EPYC), summing to 31 s.", "r²SCAN relaxation (11 atoms, 50 k-points, 6 steps): 6 s on 4 vCPUs (Intel Xeon 6975P-C).", "r²SCAN single point with band energies, 2 runs (11 atoms, 50 k-points): 11 s (bands at 18 k-points) and 14 s (bands at 61 k-points) on 4 vCPUs (AMD EPYC).", "r²SCAN+SOC single point with band energies (11 atoms, 32 k-points, bands at 10 k-points): 13 s on 4 vCPUs (AMD EPYC).", "Together these used 5.0 vCPU-minutes."]}}